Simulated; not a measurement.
{"formula": "Tl5Pu3O12", "space_group": "P-62m", "property": "magnetic ordering temperature, exchange couplings and magnons", "method": {"name": "r²SCAN linear response, with a classical Monte Carlo", "program": "The DFT code and UppASD 6.0.2", "known_error": "Our tests had too few crystals with such spins to give its error, but a weak ferromagnet's temperature can be over ten times too high."}, "notes": ["These values belong to the calculated collinear order, which may well not be the real one, and another order would have others.", "The spins are turned slightly, with all the electrons free to relax, and the energy is mapped on E = −Σ J e·e over pairs of unit vectors, so a positive J favours parallel spins.", "The response is on a k-mesh of 350 points, with 212 empty bands and a smearing of 0.1 eV.", "The response leaves out the U with which the crystal was relaxed.", "The Curie–Weiss temperature is much rougher than an ordering temperature, and can have the wrong sign where couplings compete.", "An element's sites are numbered as they come in the structure.", "The remaining notes are on the crystal's structure and ground state.", "r²SCAN+U can choose the wrong magnetic order, or give one to a crystal that really has none."], "caution": "Some of these results are doubtful; see the notes after them.", "structure": {"cell": {"a": 11.06, "c": 3.475}, "sites": [["Tl", "2c", "1/3", "2/3", 0], ["Tl", "3f", 0.2769, 0, 0], ["Pu", "3g", 0.6576, 0, 0.5], ["O", "3f", 0.5385, 0, 0], ["O", "3f", 0.7773, 0, 0], ["O", "6k", 0.1938, 0.7586, 0.5]], "relaxed_in": "r²SCAN+U (U = 1 eV on Pu)", "starting_structure": "a calculated one from the Alexandria database"}, "values": {"curie_temperature_K": null}, "ground_state": {"method": "r²SCAN+U", "program": "dft", "energy_above_hull_meV_per_atom": 210, "magnetic_order": "ferromagnetic", "kind_of_order_is_decided_in_this_method": false}, "notes_on_the_results": {"notes": ["Because of the f moments of Pu, none of the figures below is given as a value.", "An oxide or a halide without a gap is often a false metal, whose couplings can be far from the real crystal's.", "In this calculation it is a metal. Its spins are Pu 1.67 μB, with what they induce around them. The moments on O1 (0.11 μB), O2 (0.10 μB) and O3 (0.10 μB) count as induced, and not as spins. Spin–orbit coupling is left out, and the functional describes the f moments of Pu badly, so what follows may be far from the truth.", "The chief couplings in meV, each with the first atom's number of such neighbours: Pu–Pu +40.0 (2 at 3.48 Å), +0.08 (4 at 6.30 Å), +2.5 (2 at 6.95 Å).", "All of one atom's couplings add up to: Pu +85.4 meV. The model fades them out between 7 and 14 Å, and each sum is of the faded ones, though the chief couplings are given whole.", "This order isn't quite stable in the model, but cooling it in UppASD finds nothing that is lower by a thousandth of its energy.", "In a classical Monte Carlo (UppASD) it orders at 13 K, against 331 K in mean field. Its couplings of over a twentieth of the strongest join the spins only into chains. The Monte Carlo's figure then rests on what little holds the order together, and on the shape of the sample that was simulated, so it isn't given as a value. Whether and where the real crystal orders would also depend on quantum fluctuations and on the anisotropy, which is left out. The Curie–Weiss temperature is +331 K.", "Magnons, by UppASD's linear spin-wave theory without anisotropy: their band is 193 meV wide, and some spins twist almost freely, at least in one direction, so no stiffness is given for the long waves. The higher magnons would be broadened by the electrons' spin flips.", "The remaining notes are on the crystal's structure and ground state.", "The ground state's moments on plutonium are the spins alone, without the orbital moments that spin–orbit coupling brings. The real moments on plutonium, and their order, may be quite different, or they may vanish.", "The magnetic order is undecided, since the lowest states are too close to rank with confidence.", "The crystal comes out as a metal with its U, which suits insulators: a U favours moments, and an order of charges or orbitals that would open a gap can be missed."]}, "run_times": {"this_property": ["r²SCAN single point (20 atoms, 72 k-points, spin-polarised, light settings): 98 s on 4 vCPUs (Intel Xeon).", "r²SCAN single point with exchange couplings (20 atoms, 350 k-points, spin-polarised): 23 min on 32 vCPUs (Intel Xeon).", "UppASD, classical Heisenberg Monte Carlo temperature scan with the model's ground state and spin waves (3 spins and 147 couplings per cell, supercells of some thousands of spins): 19 s on 16 vCPUs (Intel Xeon).", "Together these used 13 vCPU-hours."]}}